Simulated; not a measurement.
{"formula": "Nb2WCr", "space_group": "P4/mmm", "property": "magnetic ground state among collinear orders", "method": {"name": "r²SCAN", "program": "dft", "known_error": "On metals of V to Ni other than oxides and halides in our tests, it told rightly whether a magnet has a net moment or is an antiferromagnet in 82 of 96, made strong magnets' net moments 14% too large on average, and gave moments to 13 of 22 that have no magnetic order. Its competing phases and elements may have used any of our builds. Put on one zero, their energies agreed within 0.13 meV per atom in nine of ten, but about one magnetic run in fifty ended in another state."}, "notes": ["The moments are spins alone, and a site's is that within a sphere whose radius is about 0.4 of its atom's shortest bond.", "The values with spin–orbit coupling rest on a further run, with no atom moved and the spins started along c. All the others leave it out.", "r²SCAN puts the magnetic metals Cr, Fe and Co too low in energy beside many of their compounds, so one that has been made can seem unstable, most of all where that element is among its competing phases.", "Plain r²SCAN's moments in the antiferromagnetic metals that we tested were about right where the measured ones are large, but 1 to 2 μB too high where those are about 2 μB or less. Plain r²SCAN also gives moments, small or large, to many metals that have no magnetic order."], "caution": "Some of these results are doubtful; see the notes after them.", "structure": {"cell": {"a": 4.491, "c": 3.178}, "sites": [["Nb", "2e", 0, 0.5, 0.5], ["W", "1a", 0, 0, 0], ["Cr", "1c", 0.5, 0.5, 0]], "relaxed_in": "r²SCAN", "starting_structure": "a calculated one from the Alexandria database"}, "values": {"magnetic_order": "antiferromagnetic", "kind_of_order_is_decided_in_this_method": true, "net_moment_μB_per_formula_unit": 0.0, "site_moments_μB": {"Cr": [1.41, -1.41]}, "with_spin_orbit": {"sizes_of_spin_moments_μB": {"Cr": 1.42}}, "without_it_on_the_same_k_points": {"sizes_of_spin_moments_μB": {"Cr": 1.43}}, "list_of_orders": [{"order": "the ground state's order (spins opposed in none of the Cr–Cr pairs at 3.18 Å and all at 4.49 Å)", "energy_meV_per_magnetic_atom": -41}, {"order": "spins opposed in none of the Cr–Cr pairs at 3.18 Å and half at 4.49 Å", "energy_meV_per_magnetic_atom": -25}, {"order": "spins opposed in half of the Cr–Cr pairs at 3.18 Å and none at 4.49 Å", "energy_meV_per_magnetic_atom": -14.9}, {"order": "parallel spins", "energy_meV_per_magnetic_atom": 0}, {"order": "spins opposed in all of the Cr–Cr pairs at 3.18 Å and none at 4.49 Å", "energy_meV_per_magnetic_atom": 13.1}]}, "ground_state": {"method": "r²SCAN", "program": "dft", "energy_above_hull_meV_per_atom": 129}, "notes_on_the_results": {"notes": ["By their coarse meshes of k-points, the list's energies can be several meV off.", "Spins are parallel out to 3.18 Å, and opposed in all of the Cr–Cr pairs at 4.49 Å and in all at 5.50 Å. The spins form alternating (110) layers, 3.2 Å apart.", "This is the lowest state found from 14 collinear starts. The list's distances and energies, per Cr, are from rougher runs with fewer k-points, on the structure relaxed from parallel spins. With the two compared states relaxed and with the full k-points, this state lies 26 meV per Cr below parallel spins. The list leaves out further states, from +17.5 up."]}}